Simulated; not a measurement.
{"formula": "Mg2AgZn3", "space_group": "Fmmm", "property": "electric field gradients and quadrupole couplings", "method": {"name": "r²SCAN", "program": "dft", "known_error": "In our tests on 74 crystals, 83 quadrupole couplings of various elements lay typically 10% from the measured ones, and within 25% four times in five, though small ones can be far off."}, "notes": ["The gradients are for atoms at rest. Vzz is the tensor's principal value of largest size. A coupling is the size of eQVzz/h, for the isotope's tabulated quadrupole moment Q (Stone, IAEA, INDC(NDS)-0833, 2021). A site's number counts its element's sites in the structure's order."], "caution": "Some of these results are doubtful; see the notes after them.", "structure": {"cell": {"a": 5.948, "b": 8.863, "c": 15.352}, "sites": [["Mg", "8f", 0.25, 0.25, 0.25], ["Mg", "8g", 0.2491, 0, 0], ["Ag", "8i", 0, 0, 0.1666], ["Zn", "8i", 0, 0, 0.3365], ["Zn", "16m", 0, 0.2455, 0.4183]], "relaxed_in": "r²SCAN", "starting_structure": "a calculated one from the Alexandria database"}, "values": {"sites": {"Mg1": {"Vzz_1e21_V_per_m2": 0.34, "asymmetry": 0.82, "isotope": "25Mg", "quadrupole_coupling_size_MHz": 1.62, "highest_NQR_line_MHz": 0.442}, "Mg2": {"Vzz_1e21_V_per_m2": 0.26, "asymmetry": 0.52, "isotope": "25Mg", "quadrupole_coupling_size_MHz": 1.24, "highest_NQR_line_MHz": 0.355}, "Ag": {"Vzz_1e21_V_per_m2": 6.85, "asymmetry": 0.14}, "Zn1": {"Vzz_1e21_V_per_m2": 5.07, "asymmetry": 0.12, "Vzz_axis": "along a", "isotope": "67Zn", "quadrupole_coupling_size_MHz": 14.9, "highest_NQR_line_MHz": 4.47}, "Zn2": {"Vzz_1e21_V_per_m2": 5.59, "asymmetry": 0.16, "Vzz_axis": "along a", "isotope": "67Zn", "quadrupole_coupling_size_MHz": 16.5, "highest_NQR_line_MHz": 4.92}}}, "ground_state": {"method": "r²SCAN", "program": "dft", "energy_above_hull_meV_per_atom": 62, "magnetic_order": "none"}, "notes_on_the_results": {"notes": ["At Mg1, Mg2 and Ag, a coarser mesh of k-points may change the gradient by up to a quarter, or by 0.04 × 10²¹ V/m² where it is small.", "Where the asymmetry is near 1, Vzz's sign and axis say little.", "The remaining notes are on the crystal's structure and ground state.", "The crystal lies 62 meV per atom above another structure of this formula, one from Alexandria in space group R-3m."]}, "run_times": {"this_property": ["r²SCAN single point with electric field gradients, 2 runs (12 atoms): 10 s (504 k-points) and 19 s (1,008 k-points) on 16 vCPUs (Intel Xeon)."]}}